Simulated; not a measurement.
{"material": "AuAl", "space_group": "P2_1/m (11)", "method": "Plane-wave PAW DFT in our DFT code, on a perfect, fully ordered crystal, which may really be disordered, or stable only at another pressure or temperature. The main method, r²SCAN, relaxed it at 0 K within its space group, and searched its primitive cell for a lower electronic or magnetic state. Its Fermi surface is in r²SCAN, PBEsol, LAK (the meta-GGA of Lebeda, Aschebrock and Kümmel), HSE06 and r²SCAN with spin–orbit coupling, all from that structure and any moments, with no further search. Spin–orbit coupling is left out unless it's named. The interpolated bands were cut into sheets at a row of energies, for a thermal mean at 295 K, and Chambers's formula was summed over the electrons' semiclassical orbits on them, without magnetic breakdown. Except in any section on phonons, the scattering isn't calculated. Every state is assumed to have either the same mean free path λ or the same relaxation time, whose size then cancels from the weak-field Hall coefficient. In r²SCAN, PBEsol, LAK, HSE06 and r²SCAN with spin–orbit coupling the sheets are the program's coarser ones, since the run with the usual ones failed. The Hall tensors for assumed scattering in r²SCAN, PBEsol, LAK, HSE06 and r²SCAN with spin–orbit coupling, at 295 K, and any bands' parts of them, come instead from further runs, in which our own code summed the weak-field limit of Chambers's formula over the sheets' triangles, with no orbits. Those sheets were cut at the usual accuracy, though in r²SCAN, PBEsol, LAK, HSE06 and r²SCAN with spin–orbit coupling without the program's optional refinement.", "definitions": "The Hall tensor R is that of E = (R B) × J, and is negative for electrons. Its mean is a third of its trace. The Hall density is 1/|eR|, from that mean, and counts the carriers only for a single round pocket. ρλ is the resistivity times an equal path, and its mean is that of the mean conductivity. The Hall mobility is the size of the mean R over the mean resistivity, so in an anisotropic metal it mixes directions. It's left out where the anisotropy is extreme, or puts it above the mobility for every choice of axes. The ballistic conductance is per area of the named plane. x lies along a, y in the plane of a and b, and z at right angles to both.", "tests": "Our tests, as shares of a Hall tensor's largest component (or of 0.5e-10 m³/C, if that is more), for assumed scattering: in the main method, finer meshes and sheets moved about 4,000 metals' tensors at 0 K by a median 0.3%, about one in 100 by over 10%, and the worst by 56%. Our own sum over the triangles stands in for the orbits where the usual sheets failed, where ρλ differs over tenfold between directions, or where the tensors at 0 and 295 K lie very far apart. In PBEsol, VASP with BoltzTraP2 repeated 131 cells of up to 8 atoms within a median 2.5% for equal paths and 5% for equal times, though a tenth were over about 20% off, and the worst 73%. The finer settings moved the mean transverse magnetoresistance at 100 T nm by a median 0.3% of itself and up to 20%, where it's over 0.001%. HSE06's k-mesh is twice as coarse as the others', and neither it nor the phonons' meshes were tested.", "lab_check": "Our Hall coefficients missed their lab check, which was fixed beforehand for equal paths. In 15 nonmagnetic compounds at room temperature, two of them silicides and none an aluminide, the main method's differed from the measured ones by a median 59%, with one sign wrong, and 5 of 14 elements' signs were wrong too. For equal times the compounds' differed by 57%, with no sign wrong. With the phonons' own scattering they differed by 39%, with no sign wrong, in the 14 that gave a value. Most of the measurements are of films or were read off figures, and three doubtful ones were left out. Other studies of three of our worst misses, which we looked for only afterwards, differ from those used by up to tenfold and lie nearer to ours, so these figures may overstate our errors up to twofold.", "series": ["The Al–Au system: Hall coefficients"], "doubts": ["Some of these results are doubtful; see the notes after them."], "with_the_phonons'_scattering": {"method": "The linearised Boltzmann equation was solved at 295 K, at each functional's own 0 K lattice and without spin–orbit coupling, with harmonic phonons and their couplings from density-functional perturbation theory. It leaves out thermal expansion, anharmonicity, defects and all other scattering. The mean free path is ρλ over the resistivity, averaged over three axes.", "by_method": {"r²SCAN": {"Hall_coefficient_1e-10_m3_C": {"xx": -0.78, "xz": 0.036, "yy": -0.448, "zx": 0.271, "zz": 1.6, "mean": 0.124}, "resistivity_uohm_cm": {"xx": 18.1, "xz": 0.811, "yy": 14.7, "zx": 0.811, "zz": 8.06, "mean": 12.1}, "mean_free_path_nm": 11.0, "cell_lengths_A": [6.325, 3.426, 6.345]}}, "the_resistivity's_lab_check": "This method missed its lab check. At room temperature the main method differed from the measured phonon-limited resistivities of 10 compounds by a factor of 1.6 on average (7 too low). Studies of one compound can differ by 70%. It differed from 16 less certain values, most of which include defects' resistance, by a factor of 1.9 on average (15 too low)."}, "Hall_coefficient_at_295_K_for_assumed_scattering_1e-10_m3_C": {"r²SCAN": {"equal_mean_free_paths": {"xx": 0.46, "xz": 0.51, "yy": -0.095, "zx": 1.11, "zz": 1.44, "mean": 0.601}, "equal_relaxation_times": {"xx": 0.108, "xz": 0.261, "yy": -0.298, "zx": 0.655, "zz": 0.317, "mean": 0.043}}, "PBEsol": {"equal_mean_free_paths": {"xx": 0.414, "xz": 0.505, "yy": -0.176, "zx": 1.09, "zz": 1.37, "mean": 0.535}, "equal_relaxation_times": {"xx": 0.197, "xz": 0.294, "yy": -0.196, "zx": 0.717, "zz": 0.345, "mean": 0.115}}, "LAK": {"equal_mean_free_paths": {"xx": 0.447, "xz": 0.525, "yy": -0.031, "zx": 1.12, "zz": 1.49, "mean": 0.634}, "equal_relaxation_times": {"xx": 0.065, "xz": 0.278, "yy": -0.213, "zx": 0.688, "zz": 0.398, "mean": 0.084}}, "HSE06": {"equal_mean_free_paths": {"xx": 0.449, "xz": 0.507, "yy": -0.057, "zx": 1.1, "zz": 1.28, "mean": 0.557}, "equal_relaxation_times": {"xx": -0.002, "xz": 0.285, "yy": -0.389, "zx": 0.707, "zz": 0.117, "mean": -0.091}}, "r²SCAN with spin–orbit coupling": {"equal_mean_free_paths": {"xx": 0.563, "xz": 0.555, "yy": -0.228, "zx": 1.2, "zz": 1.36, "mean": 0.566}, "equal_relaxation_times": {"xx": 0.222, "xz": 0.282, "yy": -0.605, "zx": 0.698, "zz": 0.149, "mean": -0.078}}}, "its_mean_for_equal_paths": {"sign": "All 5 methods with a value have it positive, though they share that assumption.", "range_across_methods_1e-10_m3_C": 0.099, "as_percent_of_their_mean_size": 17.0, "equal_times_give_the_opposite_sign_in": ["HSE06", "r²SCAN with spin–orbit coupling"]}, "from_that_mean": {"r²SCAN": {"sign": "as of holes", "Hall_density_1e22_per_cm3": 10.4, "Hall_density_per_atom": 1.78, "Hall_mobility_for_each_nm_of_path_cm2_V_s": 0.444}, "PBEsol": {"sign": "as of holes", "Hall_density_1e22_per_cm3": 11.7, "Hall_density_per_atom": 2.0, "Hall_mobility_for_each_nm_of_path_cm2_V_s": 0.404}, "LAK": {"sign": "as of holes", "Hall_density_1e22_per_cm3": 9.84, "Hall_density_per_atom": 1.69, "Hall_mobility_for_each_nm_of_path_cm2_V_s": 0.465}}, "by_band_in_r²SCAN_for_equal_paths": {"about": "The bands near the Fermi level, upwards in energy, but for those with next to no part. Two that a screw axis sticks together on a face of the zone count as one.", "bands": [{"percent_of_the_conductivity": 52.7, "part_of_the_mean_Hall_coefficient_1e-10_m3_C": 2.12}, {"percent_of_the_conductivity": 47.3, "part_of_the_mean_Hall_coefficient_1e-10_m3_C": -1.52}]}, "magnetoresistance": {"about": "The rise of the resistivity in a field, in % and to no finer than 0.001, for equal paths. It depends only on the field times the path. A mean is over fields and currents along x, y and z. These values have no lab check.", "transverse_mean": {"r²SCAN": {"100 T nm": 2.1, "1000 T nm": 45.0}, "PBEsol": {"100 T nm": 2.2, "1000 T nm": 46.0}, "LAK": {"100 T nm": 2.0, "1000 T nm": 45.0}, "HSE06": {"100 T nm": 2.0, "1000 T nm": 44.0}, "r²SCAN with spin–orbit coupling": {"100 T nm": 2.0, "1000 T nm": 46.0}}, "longitudinal_mean": {"r²SCAN": {"100 T nm": 0.72, "1000 T nm": 15.0}, "PBEsol": {"100 T nm": 0.76, "1000 T nm": 15.0}, "LAK": {"100 T nm": 0.71, "1000 T nm": 15.0}, "HSE06": {"100 T nm": 0.7, "1000 T nm": 15.0}, "r²SCAN with spin–orbit coupling": {"100 T nm": 0.65, "1000 T nm": 14.0}}, "in_r²SCAN_at_100_T_nm": {"field along x": {"current along x": 0.94, "current along y": 3.1, "current along z": 3.2}, "field along y": {"current along x": 1.5, "current along y": 0.71, "current along z": 0.87}, "field along z": {"current along x": 2.3, "current along y": 1.4, "current along z": 0.52}}}, "Fermi_surface": {"r²SCAN": {"rho_lambda_1e-16_ohm_m2": {"xx": 19.3, "xz": 0.983, "yy": 15.1, "zx": 0.983, "zz": 9.76, "mean": 13.6}, "mean_speed_1e5_m_s": 11.8, "ballistic_conductance_1e15_S_m2": {"(001)": 0.645, "(100)": 0.409, "(010)": 0.485, "(110)": 0.497, "(101)": 0.563, "(011)": 0.554, "(111)": 0.543}}, "PBEsol": {"rho_lambda_1e-16_ohm_m2": {"xx": 18.7, "xz": 1.1, "yy": 14.7, "zx": 1.1, "zz": 9.59, "mean": 13.2}, "mean_speed_1e5_m_s": 11.3, "ballistic_conductance_1e15_S_m2": {"(001)": 0.658, "(100)": 0.422, "(010)": 0.498, "(110)": 0.511, "(101)": 0.574, "(011)": 0.566, "(111)": 0.555}}, "LAK": {"rho_lambda_1e-16_ohm_m2": {"xx": 19.2, "xz": 0.985, "yy": 15.2, "zx": 0.985, "zz": 9.87, "mean": 13.6}, "mean_speed_1e5_m_s": 11.8, "ballistic_conductance_1e15_S_m2": {"(001)": 0.638, "(100)": 0.411, "(010)": 0.481, "(110)": 0.494, "(101)": 0.559, "(011)": 0.549, "(111)": 0.54}}, "HSE06": {"rho_lambda_1e-16_ohm_m2": {"xx": 19.7, "xz": 1.13, "yy": 15.1, "zx": 1.13, "zz": 9.96, "mean": 13.7}, "mean_speed_1e5_m_s": 12.8, "ballistic_conductance_1e15_S_m2": {"(001)": 0.637, "(100)": 0.402, "(010)": 0.483, "(110)": 0.495, "(101)": 0.549, "(011)": 0.547, "(111)": 0.535}}, "r²SCAN with spin–orbit coupling": {"rho_lambda_1e-16_ohm_m2": {"xx": 20.1, "xz": 0.899, "yy": 15.5, "zx": 0.899, "zz": 9.96, "mean": 13.9}, "mean_speed_1e5_m_s": 11.3, "ballistic_conductance_1e15_S_m2": {"(001)": 0.632, "(100)": 0.397, "(010)": 0.472, "(110)": 0.482, "(101)": 0.549, "(011)": 0.539, "(111)": 0.53}}}, "at_0_K": {"Hall_coefficient_1e-10_m3_C": {"r²SCAN": {"equal_mean_free_paths": {"xx": 0.457, "xz": 0.509, "yy": -0.091, "zx": 1.1, "zz": 1.43, "mean": 0.598}, "equal_relaxation_times": {"xx": 0.106, "xz": 0.263, "yy": -0.291, "zx": 0.658, "zz": 0.308, "mean": 0.041}}}, "largest_change_of_a_component_with_finer_meshes_and_sheets_in_r²SCAN": {"equal_mean_free_paths": {"1e-10_m3_C": 0.002, "percent_of_the_largest_component": 0.1}, "equal_relaxation_times": {"1e-10_m3_C": 0.005, "percent_of_the_largest_component": 0.7}}}, "copper_calculated_likewise": {"Hall_coefficient_at_295_K_1e-10_m3_C": {"with_the_phonons'_scattering": {"r²SCAN": -0.399, "PBEsol": -0.389, "RPBE": -0.477}, "equal_mean_free_paths": {"r²SCAN": -0.357, "PBEsol": -0.358, "LAK": -0.35, "HSE06": -0.375}, "equal_relaxation_times": {"r²SCAN": -0.452, "PBEsol": -0.453, "LAK": -0.444, "HSE06": -0.472}}, "transverse_magnetoresistance_at_100_T_nm_percent": {"r²SCAN": 0.027, "PBEsol": 0.027, "LAK": 0.027, "HSE06": 0.028}}, "structure_in_r²SCAN": {"conventional_cell": {"lengths_A": [6.3251, 3.4262, 6.3448], "angles_deg": [90.0, 92.23, 90.0]}, "primitive_vectors_A": [[6.3251, 0.0, 0.0], [0.0, 3.4262, 0.0], [-0.2469, 0.0, 6.3399]], "fractional_sites": [["Al", 0.9211, 0.75, 0.8205], ["Al", 0.0789, 0.25, 0.1795], ["Al", 0.5538, 0.75, 0.3221], ["Al", 0.4462, 0.25, 0.6779], ["Au", 0.3095, 0.75, 0.9806], ["Au", 0.6905, 0.25, 0.0194], ["Au", 0.1875, 0.75, 0.5037], ["Au", 0.8125, 0.25, 0.4963]]}, "notes_on_the_results": {"doubts": ["For a field along at least one axis, the Hall coefficient's sign depends on the scattering.", "In r²SCAN its bands' parts of the mean Hall coefficient for equal paths nearly cancel, so unequal scattering could change even its sign.", "In r²SCAN its ρλ differs 2-fold between directions, so a polycrystal's Hall coefficient can lie far from this mean."]}, "run_times": ["r²SCAN relaxation of the crystal, with a search for lower electronic states, in our DFT code (8 atoms): 30 s on one H200.", "r²SCAN Fermi sheets at 295 K, with their orbits in a magnetic field, in our DFT code, in which at least one calculation stopped for want of memory: 209 s on 16 vCPUs (Intel Xeon).", "r²SCAN Fermi sheets at 295 K, with their orbits in a magnetic field, in our DFT code (8 atoms): 56 s on 16 vCPUs (AMD EPYC).", "r²SCAN Fermi sheets at 0 K, with their orbits in a magnetic field, in our DFT code, 2 runs (8 atoms): 84 to 201 s each on 16 vCPUs (Intel Xeon).", "PBEsol Fermi sheets at 295 K, with their orbits in a magnetic field, in our DFT code, in which at least one calculation stopped for want of memory: 272 s on 16 vCPUs (Intel Xeon).", "PBEsol Fermi sheets at 295 K, with their orbits in a magnetic field, in our DFT code (8 atoms): 41 s on 16 vCPUs (AMD EPYC).", "LAK Fermi sheets at 295 K, with their orbits in a magnetic field, in our DFT code, in which at least one calculation stopped for want of memory: 303 s on 16 vCPUs (Intel Xeon).", "LAK Fermi sheets at 295 K, with their orbits in a magnetic field, in our DFT code (8 atoms): 41 s on 16 vCPUs (AMD EPYC).", "HSE06 Fermi sheets at 295 K, with their orbits in a magnetic field, in our DFT code, in which at least one calculation stopped for want of memory: 239 s on 16 vCPUs (Intel Xeon).", "HSE06 Fermi sheets at 295 K, with their orbits in a magnetic field, in our DFT code (8 atoms): 48 s on 16 vCPUs (AMD EPYC).", "r²SCAN with spin–orbit coupling Fermi sheets at 295 K, with their orbits in a magnetic field, in our DFT code, in which at least one calculation stopped for want of memory: 1,751 s on 16 vCPUs (Intel Xeon).", "r²SCAN with spin–orbit coupling Fermi sheets at 295 K, with their orbits in a magnetic field, in our DFT code (8 atoms): 115 s on 16 vCPUs (Intel Xeon).", "r²SCAN phonons and their Hall coefficient, in our DFT code (8 atoms): 1,456 s on 32 vCPUs (AMD EPYC).", "r²SCAN Fermi sheets at 295 K, for the sum over their triangles, in our DFT code (8 atoms): 85 s on 16 vCPUs (Intel Xeon).", "PBEsol Fermi sheets at 295 K, for the sum over their triangles, in our DFT code (8 atoms): 24 s on 16 vCPUs (AMD EPYC).", "LAK Fermi sheets at 295 K, for the sum over their triangles, in our DFT code (8 atoms): 83 s on 16 vCPUs (Intel Xeon).", "HSE06 Fermi sheets at 295 K, for the sum over their triangles, in our DFT code (8 atoms): 321 s on 16 vCPUs (Intel Xeon).", "r²SCAN with spin–orbit coupling Fermi sheets at 295 K, for the sum over their triangles, in our DFT code (8 atoms): 168 s on 16 vCPUs (Intel Xeon)."]}